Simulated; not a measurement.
{"material": "amorphous As₂₄Te₇₆", "family": "chalcogenide glasses", "design": {"Ge": 0, "As": 24, "Sb": 0, "Si": 0, "Ga": 0, "chalcogens": {"Te": 100}}, "nominal_atomic_percent": {"As": 24, "Te": 76.0}, "method": "A learned potential (a NEP fitted to r²SCAN-D3) cooled 16 melts of about 400 atoms from 1400 K at 0.5 K/ps in LAMMPS. The melts were cooled under 0.1 GPa, which was then released. The densities and neighbours are the potential's, at 300 K, over the 16 that stayed amorphous. The mean coordination counts an atom's neighbours, which lie within 1.18 times the sum of the covalent radii. The neighbours are counted in the same way. The rest are means over small cells, which the potential quenched faster. r²SCAN-D3 in the DFT code relaxed the atoms without spin, in a cell whose volume the potential had set, and HSE06 was run on the result. A gap lies between a cell's highest filled and lowest empty levels at Γ. The gap without tail states leaves about four orbitals per hundred atoms out of each band. The formation energy is from the elements' crystals, with no correction. The quench is many orders of magnitude faster than any real melt's, and the glass has no hydrogen or pores, so a deposited film may be denser or lighter. This composition may crystallise or unmix when it is really melted. In tests r²SCAN-D3 lowered the potential's resting cells by 20 to 75 meV/atom, so the potential's structures are approximate.", "check_against_measurements": {"summary": "This method's density was compared with 44 bulk chalcogenide glasses. It was 5% low on average and 12% low at worst, and a change between any two was off by 4.4% (root mean square). Between like glasses of one series it did no better than keeping the volume of an atom constant. The error follows the composition, for a reason that is unchecked. Ge–As–Se glasses with at most 25% Ge and at least 60% Se were 6 to 10% too light and GeS₂ 12%, while selenides with 33 to 40% Ge were within 2%, glasses with Ga within about 3%, and tellurides 0 to 5% too light. The number density is the same quantity over the known mean mass, so it has the same errors. No deposited film was compared, and nor was any gap, formation energy or coordination number.", "properties": {"density": {"bar": "met", "least_change_taken_as_resolved": "13%"}, "number density": {"bar": "met", "least_change_taken_as_resolved": "13%"}}}, "density_g_per_cm3": {"mean": 5.637, "standard_error": 0.006}, "atoms_per_nm3": {"mean": 29.531, "standard_error": 0.034}, "mean_coordination": {"mean": 2.557, "standard_error": 0.011}, "formation_energy_ev_per_atom": {"mean": 0.121, "standard_error": 0.003}, "r2scan_gap_ev": {"mean": 0.476, "standard_error": 0.077}, "r2scan_gap_without_tail_states_ev": {"mean": 0.884, "standard_error": 0.034}, "hse06_gap_ev": {"mean": 0.693, "standard_error": 0.107}, "hse06_gap_without_tail_states_ev": {"mean": 1.178, "standard_error": 0.046}, "each_glass_density_g_per_cm3": [5.665, 5.622, 5.63, 5.646, 5.629, 5.604, 5.676, 5.629, 5.669, 5.611, 5.667, 5.615, 5.664, 5.596, 5.652, 5.619], "neighbours": {"As": {"As": {"number": 0.844, "distance_angstrom": 2.52}, "Te": {"number": 2.224, "distance_angstrom": 2.69}}, "Te": {"As": {"number": 0.702, "distance_angstrom": 2.69}, "Te": {"number": 1.693, "distance_angstrom": 2.928}}}, "small_cells": {"asked": 6, "relaxed": 6, "with_hse06": 6, "whose_relaxation_ended_early": 0, "with_crystalline_order": 0}, "run_times": ["a learned potential's quench at 0.5 K/ps in LAMMPS, 4 melts to a run, 4 runs (400 atoms): 7,395 to 7,590 s each on 4 vCPUs (AMD EPYC).", "a learned potential's quench of 6 small cells in LAMMPS (82 atoms): 270 s on 4 vCPUs (AMD EPYC).", "r²SCAN-D3 relaxation, 6 runs (77 to 83 atoms): 278 to 567 s each on 16 vCPUs (AMD EPYC, Intel Xeon).", "r²SCAN-D3 single point, 6 runs (77 to 83 atoms): 11 to 17 s each on 16 vCPUs (AMD EPYC).", "HSE06 single point, 6 runs (77 to 83 atoms): 38 to 57 s each on 16 vCPUs (AMD EPYC)."]}